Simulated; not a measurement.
{"series": "Core levels after a step on bare Al(111): SiH₄ loses one H after another, the first as it arrives from the gas", "what_changes": "the number of ligands already lost", "about": "These values are gathered from the members' own records, and the series may have further members that aren't given here. A pair of members is compared in the methods that have both. The methods disagree on it if two put it in opposite orders, each by more than any stated margin, and it's otherwise too close to tell if one is within that margin. Signs are counted likewise. A percentage is null where the mean size is within the margin. Agreement between methods doesn't show that they're right.", "quantities": [{"quantity": "Si 2p3/2 binding energy from the Fermi level, in eV", "methods_and_checks": ["Plane-wave PAW DFT in VASP 6.6.1, as the difference of total energies with and without a core hole, corrected on a surface for the hole's periodic images. Each functional takes the same structure, which r²SCAN+rVV10 in our DFT code relaxed, mostly from a learned potential's proposal. Each element's binding energies are tied to one measured line, so the functionals' agreement on their size shows little, and it's their changes between members that test them. The runs have a frozen core, and on our test molecules r²SCAN's 2p shifts of Al, Si, P and S were on average 6 to 7% larger than all-electron PySCF's, by up to 0.6 eV, and some metals' were off by as large a share or more. A small shift whose initial- and final-state parts nearly cancel can be off by a larger one. A member with unlike atoms of an element gives the sort that its note names. Unless the quantity names an element, that atom can be of another element from one member to the next, as the one that binds comes first. Outside metals each face has its own zero, its vacuum level, so a change of binding energy between faces includes that of their potentials, and spectra wouldn't show it as it stands. Members can differ in their site and coverage, and their own records have the known errors."], "members": [{"member": "0", "note": "2p3/2 of Si in SiH3, bonded to 3 H, and to Al of the surface; its sort is unchecked against measurements", "r²SCAN": 99.2, "RPBE": 99.28, "PBEsol": 99.33}, {"member": "1", "note": "2p3/2 of Si in SiH2, bonded to 2 H, and to 2 Al of the surface; its own record has a doubt; its sort is unchecked against measurements", "r²SCAN": 98.8, "RPBE": 98.91, "PBEsol": 99.01}], "agreement": {"margin": 0.1, "all methods": {"on_each_member's_sign": {"agree": 2, "disagree": 0}, "on_each_pair's_order": {"agree": 1, "disagree": 0}}, "RPBE against r²SCAN": {"on_each_member's_sign": {"agree": 2, "disagree": 0}, "on_each_pair's_order": {"agree": 1, "disagree": 0}, "mean_difference": 0.095, "mean_absolute_difference_as_percent_of_the_mean_size": 0.1, "mean_absolute_difference_in_changes_between_members_as_percent_of_their_mean_size": 7.5}, "PBEsol against r²SCAN": {"on_each_member's_sign": {"agree": 2, "disagree": 0}, "on_each_pair's_order": {"agree": 1, "disagree": 0}, "mean_difference": 0.17, "mean_absolute_difference_as_percent_of_the_mean_size": 0.2, "mean_absolute_difference_in_changes_between_members_as_percent_of_their_mean_size": 20.0}}}, {"quantity": "shift from the substrate's own line, of a surface atom that the species has changed, in eV", "methods_and_checks": ["Plane-wave PAW DFT in VASP 6.6.1, as the difference of total energies with and without a core hole, corrected on a surface for the hole's periodic images. Each functional takes the same structure, which r²SCAN+rVV10 in our DFT code relaxed, mostly from a learned potential's proposal. Each element's binding energies are tied to one measured line, so the functionals' agreement on their size shows little, and it's their changes between members that test them. The runs have a frozen core, and on our test molecules r²SCAN's 2p shifts of Al, Si, P and S were on average 6 to 7% larger than all-electron PySCF's, by up to 0.6 eV, and some metals' were off by as large a share or more. A small shift whose initial- and final-state parts nearly cancel can be off by a larger one. A member with unlike atoms of an element gives the sort that its note names. Unless the quantity names an element, that atom can be of another element from one member to the next, as the one that binds comes first. Outside metals each face has its own zero, its vacuum level, so a change of binding energy between faces includes that of their potentials, and spectra wouldn't show it as it stands. Members can differ in their site and coverage, and their own records have the known errors."], "members": [{"member": "0", "note": "2p3/2 of surface Al bonded to 9 Al, and to Si of the species; its sort is unchecked against measurements", "r²SCAN": -0.22, "RPBE": -0.14, "PBEsol": -0.12}, {"member": "1", "note": "2p3/2 of surface Al bonded to 9 Al, and to Si of the species; its own record has a doubt; its sort is unchecked against measurements", "r²SCAN": -0.12, "RPBE": -0.07, "PBEsol": -0.05}], "agreement": {"margin": 0.1, "all methods": {"on_each_member's_sign": {"agree": 1, "disagree": 0, "too_close_to_tell": 1}, "on_each_pair's_order": {"agree": 0, "disagree": 0, "too_close_to_tell": 1}}, "RPBE against r²SCAN": {"on_each_member's_sign": {"agree": 1, "disagree": 0, "too_close_to_tell": 1}, "on_each_pair's_order": {"agree": 0, "disagree": 0, "too_close_to_tell": 1}, "mean_difference": 0.065, "mean_absolute_difference_as_percent_of_the_mean_size": 38.2, "mean_absolute_difference_in_changes_between_members_as_percent_of_their_mean_size": null}, "PBEsol against r²SCAN": {"on_each_member's_sign": {"agree": 1, "disagree": 0, "too_close_to_tell": 1}, "on_each_pair's_order": {"agree": 0, "disagree": 0, "too_close_to_tell": 1}, "mean_difference": 0.085, "mean_absolute_difference_as_percent_of_the_mean_size": 50.0, "mean_absolute_difference_in_changes_between_members_as_percent_of_their_mean_size": null}}}]}